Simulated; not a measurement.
{"formula": "Pd5AuIn3", "space_group": "P6_3/mcm", "property": "Mössbauer parameters", "of": {"nucleus": "197Au"}, "method": {"name": "r²SCAN", "program": "dft", "known_error": "Those of linear gold(I) were 11 to 38% too small, and those of square-planar gold(III) up to 1.9 mm/s off, most of all where the measured one is near zero."}, "notes": ["Spin–orbit coupling is left out, which can move the gradients at and beside Au and In. In our tests it moved some heavy elements' by next to nothing, and Bi's in Bi₂Se₃ by over half."], "structure": {"cell": {"a": 7.923, "c": 5.626}, "sites": [["Pd", "4d", "1/3", "2/3", 0], ["Pd", "6g", 0.3093, 0, 0.25], ["Au", "2b", 0, 0, 0], ["In", "6g", 0.64, 0, 0.25]], "relaxed_in": "r²SCAN", "starting_structure": "a calculated one from the Alexandria database"}, "values": {"sites": {"Au": {"isomer_shift_mm_per_s": null, "quadrupole_splitting_mm_per_s": -1.5, "Vzz_1e21_V_per_m2": -14.1, "asymmetry": 0, "Vzz_axis": "along c (towards a neighbouring Au)"}}}, "ground_state": {"method": "r²SCAN", "program": "dft", "energy_above_hull_meV_per_atom": 32, "magnetic_order": "none"}, "notes_on_the_results": {"notes": ["The parameters are for atoms at rest. Velocities are for the γ ray of 77.3 keV. The splitting has the sign of eQVzz, for the ground level's tabulated quadrupole moment Q of +547 mb (Stone, IAEA, INDC(NDS)-0833, 2021).", "At Au the isomer shift comes out as +0.65 mm/s.", "By Löwdin's projections in the DFT code, Au's d orbitals hold 9.70 electrons, and dxy + dx²−y² − (dxz + dyz)/2 − dz² is +0.02, with z along the axis of Vzz. These counts move charge from anions to cations, so they compare only between sites with like neighbours, and to about 0.03 electron. A positive imbalance makes Vzz more positive, but uneven p orbitals, which aren't counted, often outweigh it.", "The isomer shift is against a source in Pt, from the density at the nucleus by a straight line that is fitted to the measured shifts of 12 sites. It misses those by nearly a fifth of their range, so the shift isn't given as a value."]}, "run_times": {"this_property": ["r²SCAN single point with electric field gradients (18 atoms, 768 k-points): 2.7 min on 4 vCPUs (Intel Xeon).", "r²SCAN single point with electric field gradients on a coarser k-mesh as a check (18 atoms, 441 k-points): 47 s on 4 vCPUs (Intel Xeon).", "r²SCAN single point (18 atoms, 441 k-points): 30 s on 16 vCPUs (Intel Xeon).", "Together these used 22 vCPU-minutes."]}}